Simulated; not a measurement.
{"formula": "ScAlTe3", "space_group": "Ama2", "property": "relaxed structure and formation energy", "method": {"name": "r²SCAN+rVV10", "program": "dft", "known_error": "On layered crystals in our tests, it missed measured formation enthalpies by 0.08 eV per atom and volumes by 1.9% on average. Its competing phases and elements may have used any of our builds. Put on one zero, their energies agreed within 0.13 meV per atom in nine of ten, but about one magnetic run in fifty ended in another state."}, "notes": ["A learned potential took the relaxation's first steps, and DFT finished it. No distortion of lower symmetry was looked for, except any that an order of spins or orbitals brings, so the crystal may be unstable against one.", "The values with spin–orbit coupling rest on a further run, with no atom moved. All the others leave it out.", "The hull is built from a list of measured and predicted phases of these elements, in the same method. Most of those were relaxed by a learned potential and then loosely by DFT, which in a few left the potential's cell as it was.", "In our tests the cohesive energies of 22 transition metals missed by 0.4 eV per atom on average, and a compound carries its elements' errors in proportion.", "A label such as Te1 counts that element's sites, in the structure's order.", "The formation energy is relative to hcp Sc (ferromagnetic in r²SCAN+rVV10, unlike the real metal; the moments lower that metal by about 40 meV per Sc atom), fcc Al and trigonal Te.", "Our list of phases has no other structure of this formula, so none was compared.", "Without spin–orbit coupling, a narrow gap in r²SCAN+rVV10 of a compound of Sb, Te, Hg or Tl can be too wide as well as too narrow.", "With spin–orbit coupling a gap in r²SCAN+rVV10 is usually too narrow, so it needn't be nearer the real one than the gap without."], "caution": "Some of these results are doubtful; see the notes after them.", "structure": {"cell": {"a": 4.152, "b": 23.335, "c": 6.892}, "sites": [["Sc", "4b", 0.25, 0.1709, 0], ["Al", "4b", 0.25, 0.3725, 0.0813], ["Te", "4b", 0.25, 0.0732, 0.7312], ["Te", "4b", 0.25, 0.2722, 0.2595], ["Te", "4b", 0.25, 0.3878, 0.7106]], "relaxed_in": "r²SCAN+rVV10", "before_relaxation": {"source": "a calculated one from the Alexandria database", "space_group": "Ama2", "cell": {"a": 4.172, "b": 24.648, "c": 6.947}, "sites": [["Sc", "4b", 0.25, 0.1744, 0], ["Al", "4b", 0.25, 0.3679, 0.0861], ["Te", "4b", 0.25, 0.0797, 0.7366], ["Te", "4b", 0.25, 0.2717, 0.2598], ["Te", "4b", 0.25, 0.3801, 0.7132]]}}, "values": {"formation_energy_eV_per_atom": -0.966, "energy_above_hull_meV_per_atom": 18, "cohesive_energy_eV_per_atom": 4.06, "band_gap_eV": 0.96, "gap_is_direct": false, "least_direct_gap_eV": 0.98, "density_g_per_cm3": 4.52, "volume_Å3_per_atom": 33.39, "magnetic_order": "none", "formation_energy_with_spin_orbit_eV_per_atom": -0.956, "band_gap_with_spin_orbit_eV": 0.79, "least_direct_gap_with_spin_orbit_eV": 0.8, "dimensions_of_bonding": 2, "is_polar": true, "nearest_neighbours_Å": {"Al–Te": 2.58, "Sc–Te": 2.88}, "neighbours": {"Sc": "6 Te (2 at 2.88, 1 at 2.94 and 3 at 2.97 Å) [ScTe₆ octahedron, angles 87 to 94°]", "Al": "4 Te (1 at 2.58 and 3 at 2.64 Å) [AlTe₄ tetrahedron, angles 104 to 126°]", "Te1": "2 Al at 2.64 Å (104° apart) and 1 Sc at 2.94 Å", "Te2": "1 Al at 2.64 Å and 3 Sc at 2.97 Å", "Te3": "1 Al at 2.58 Å and 2 Sc at 2.88 Å"}, "shortest_distances_of_other_pairs_Å": {"Sc–Al": 3.7}, "lowest_mixture_of_other_formulas": [{"formula": "Al2Te3", "space_group": "P2_1/c", "share_of_atoms": 0.5, "formation_energy_eV_per_atom": -0.526, "structure_is_from": "the Materials Project"}, {"formula": "Sc2Te3", "space_group": "Fddd", "share_of_atoms": 0.5, "formation_energy_eV_per_atom": -1.442, "structure_is_from": "the Materials Project"}], "energy_above_that_mixture_meV_per_atom": 18}, "notes_on_the_results": {"notes": ["In a separate calculation of its elastic constants at 0 K, a strain lowered the structure's energy, so it came out mechanically unstable. These values are for it undistorted.", "Through its 6 Te, Sc shares edges with 2 Sc and 2 Al, and corners with 4 Sc (Sc–Te–Sc 134°) and 3 Al. Through its 4 Te, Al shares edges with 2 Sc, and corners with 3 Sc and 2 Al (Al–Te–Al 104°).", "The strongest bonds, judged by their lengths, form layers, and the shortest contact between those is Te–Te at 4.00 Å.", "No moments survive from a start with parallel spins.", "The band gap is indirect, from Γ to the zone-boundary point k = (0, 1, 0). At their nearest, the two edges' k-points lie 0.27 Å⁻¹ apart. The least direct gap lies at Γ. Here k is in the reciprocal axes of the conventional cell."]}, "run_times": {"relaxation_and_ground_state": ["The learned potential PET-MAD, first guess at the structure, which DFT may not use (10 atoms): 14 s on 4 vCPUs (AMD EPYC).", "r²SCAN+rVV10 single point, 3 runs (10 atoms): from 14 s (36 k-points) to 27 s (36 k-points, spin-polarised) on 4 vCPUs (AMD EPYC), summing to 61 s.", "r²SCAN+rVV10 relaxation (10 atoms, 36 k-points, 7 steps): 30 s on 4 vCPUs (AMD EPYC).", "r²SCAN+rVV10 relaxation, 2 runs (10 atoms): 9 s (112 k-points, 2 steps) and 14 s (60 k-points, 5 steps) on 16 vCPUs (AMD EPYC).", "r²SCAN+rVV10 single point with band energies (10 atoms, 80 k-points, bands at 86 k-points): 13 s on 16 vCPUs (AMD EPYC).", "r²SCAN+rVV10 single point with band energies (10 atoms, 80 k-points, bands at 9 k-points): 23 s on 4 vCPUs (AMD EPYC).", "r²SCAN+rVV10+SOC single point with band energies, 2 runs (10 atoms, 36 k-points): 20 s (bands at 10 k-points) and 21 s (with a search for the band edges over many further k-points) on 16 vCPUs (AMD EPYC).", "Together these used 29 vCPU-minutes."]}}